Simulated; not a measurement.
{"formula": "MgNb2O6", "space_group": "Pbcn", "property": "relaxed structure and ground state", "method": {"name": "RPBE", "program": "dft", "in_general": "The crystal is relaxed with density functional theory in a plane-wave PAW code, using RPBE, a GGA functional, with spin. DFT starts from a learned potential's guess (PET-MAD or PET-OMat) where that lies near the starting structure, and from the starting structure too where the guess goes far. A few collinear magnetic orders are tried wherever a moment survives, and the relaxation keeps the starting symmetry unless such an order lowers it. All this is at 0 K, for perfectly ordered crystals, without zero-point energy, spin–orbit coupling, a Hubbard U or long-range dispersion forces."}, "values": {"volume_Å3_per_atom": 12.03, "density_g_per_cm3": 4.69, "formation_energy_eV_per_atom": -2.571, "band_gap_eV": 3.65, "least_direct_gap_eV": 3.65, "magnetic_order": "none"}, "structure": {"cell": {"a": 14.46, "b": 5.867, "c": 5.106}, "sites": [["Mg", "4c", 0, 0.1674, 0.25], ["Nb", "8d", 0.1605, 0.3177, 0.7436], ["O", "8d", 0.0796, 0.12, 0.5928], ["O", "8d", 0.0975, 0.3957, 0.0647], ["O", "8d", 0.2451, 0.3695, 0.4151]], "relaxed_in": "RPBE", "starting_structure": "a measured one from the Crystallography Open Database", "before_relaxation": {"space_group": "Pbcn", "cell": {"a": 14.188, "b": 5.7, "c": 5.033}, "sites": [["Mg", "4c", 0, 0.1688, 0.25], ["Nb", "8d", 0.1599, 0.3181, 0.7462], ["O", "8d", 0.0796, 0.1163, 0.5923], ["O", "8d", 0.0955, 0.3944, 0.0679], ["O", "8d", 0.244, 0.3778, 0.4167]]}}, "measured": ["Measured at an unlisted temperature: a = 14.188 Å, b = 5.700 Å and c = 5.033 Å (Pagola et al., Journal of Solid State Chemistry, 1997; COD 9012222). The relaxed volume is 6.4% larger. In the measured cell, the relaxed fractional coordinates put every atom within 0.05 Å of its measured place."], "notes_on_the_results": {"notes": ["Relaxed MgNb₂O₆: space group Pbcn, 36 atoms in the primitive cell, 12.03 Å³ per atom, 4.69 g/cm³", "Neighbours: Mg has 6 O (2 at 2.11, 2 at 2.16 and 2 at 2.19 Å) [MgO₆ octahedron, angles 80 to 103°]. Nb has 6 O at 1.82 to 2.37 Å [NbO₆ octahedron, uneven bonds, angles 75 to 106°]. O1 has 1 Nb at 1.82 Å and 2 Mg at 2.11 and 2.19 Å. O2 has 2 Nb at 1.93 and 2.12 Å and 1 Mg at 2.16 Å. O3 has 3 Nb (1 at 1.96, 1 at 2.10 and 1 at 2.37 Å, the nearest two 133° apart). The shortest Mg–Mg distance is 3.22 Å, Nb–Nb 3.33 Å and Mg–Nb 3.54 Å.", "Formation energy: −2.571 eV per atom, from hcp Mg (space group P6_3/mmc), bcc Nb (space group Im-3m) and O₂ molecules.", "Magnetism: no moments survive from a start with parallel spins.", "Band gap (RPBE): 3.65 eV, direct, at Γ."]}, "run_times": {"this_calculation": ["The learned potential PET-MAD, first guess at the structure, which DFT may not use (36 atoms): 94 s on 4 vCPUs (AMD EPYC).", "RPBE single point, 2 runs (36 atoms): 19 s (100 k-points) and 26 s (24 k-points, spin-polarised) on 4 vCPUs (AMD EPYC).", "RPBE relaxation (36 atoms, 24 k-points, 7 steps): 9 s on 16 vCPUs (AMD EPYC).", "RPBE single point with band energies (36 atoms, 24 k-points, bands at 47 k-points): 11 s on 16 vCPUs (Intel Xeon).", "RPBE single point with band energies (36 atoms, 24 k-points, bands at 19 k-points): 31 s on 4 vCPUs (AMD EPYC).", "Together these used 17 vCPU-minutes."]}}